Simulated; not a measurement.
{"formula": "FeRh4Ir", "space_group": "Pmmm", "property": "Bader charges", "method": {"name": "r²SCAN, with Bader's analysis of the density", "program": "our DFT code", "known_error": "In our tests on over 100 crystals, our DFT code's and VASP's mean charges of an element differed by 0.01 e in the median, and by about 0.3 e at most, in perchlorates, where our DFT code's match a calculation with all the electrons."}, "notes": ["Sites are numbered by element in the order of the structure's list, and are given only where an element's atoms differ by 0.05 e or more.", "A Bader charge is not an oxidation state: in a salt it's usually smaller, and in an alloy it also counts how the atoms share the space.", "Our own script averages the atoms' charges, and gives any maximum of the density on a bond between two like atoms of a non-metal or metalloid to those atoms.", "Electrons between the atoms, as in an electride, count as an atom's unless the density has a maximum there.", "The values leave out spin–orbit coupling.", "The remaining notes are on the crystal's structure and ground state.", "r²SCAN puts the magnetic metals Cr, Fe and Co too low in energy beside many of their compounds, so one that has been made can seem unstable, most of all where that element is among its competing phases.", "r²SCAN can give a metal moments that are too large, or that the real one lacks, and can choose the wrong order."], "values": {"mean_charges_e": {"Fe": 0.66, "Rh": -0.13, "Ir": -0.14}, "charges_of_unlike_sites_e": {"Rh1": 0.0, "Rh2": -0.26}, "mean_basin_volumes_Å3": {"Fe": 10.3, "Rh": 14.1, "Ir": 15.1}}, "structure": {"cell": {"a": 2.691, "b": 3.764, "c": 8.08}, "sites": [["Fe", "1a", 0, 0, 0], ["Rh", "2q", 0, 0, 0.3314], ["Rh", "2t", 0.5, 0.5, 0.1627], ["Ir", "1h", 0.5, 0.5, 0.5]], "relaxed_in": "r²SCAN", "starting_structure": "a calculated one from the Alexandria database"}, "ground_state": {"method": "r²SCAN", "program": "our DFT code", "energy_above_hull_meV_per_atom": 60, "magnetic_order": "antiferromagnetic"}, "run_times": {"this_property": ["Our DFT code, r²SCAN single point with Bader charges (12 atoms, 504 k-points, spin-polarised): 38 s on 16 vCPUs (AMD EPYC)."]}}